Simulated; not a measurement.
{"formula": "AgNi(SO4)2", "space_group": "P-1", "property": "band gap", "method": {"name": "HSE06, without phonons or spin–orbit coupling", "program": "dft", "known_error": "In our tests on 44 magnetic insulators of 3d metals, HSE06 missed the measured gap, mostly an edge of absorption, by 0.7 eV on average, and was usually too wide."}, "notes": ["Whether the gap is direct is judged in the zone of the magnetic cell, which is twice as large as the crystal's primitive cell and folds its bands.", "HSE06 can hold up moments and open a false gap in a compound that is really a metal, as many with one d electron or a mixed valence are.", "The remaining notes are on the crystal's structure and ground state.", "r²SCAN+U can choose the wrong magnetic order, or give one to a crystal that really has none."], "caution": "The crystal's structure or ground state is in some doubt; see the notes after the results.", "values": {"band_gap_eV": 1.27, "gap_type": "indirect, but nearly direct", "least_direct_gap_eV": 1.3, "sizes_of_the_largest_moments_within_atomic_spheres_μB": {"Ni": 1.74, "Ag": 0.42, "O": 0.11}}, "structure": {"cell": {"a": 4.805, "b": 8.268, "c": 8.412, "alpha": 114.94, "beta": 96.77, "gamma": 91.2}, "sites": [["Ag", "2i", 0.1608, 0.2052, 0.0074], ["Ni", "2i", 0.2219, 0.7236, 0.4522], ["S", "2i", 0.2369, 0.028, 0.306], ["S", "2i", 0.3283, 0.5335, 0.742], ["O", "2i", 0.0239, 0.4976, 0.745], ["O", "2i", 0.0943, 0.1877, 0.3985], ["O", "2i", 0.0984, 0.8644, 0.3033], ["O", "2i", 0.1979, 0.9889, 0.1095], ["O", "2i", 0.3696, 0.6192, 0.6258], ["O", "2i", 0.4392, 0.6613, 0.9298], ["O", "2i", 0.4616, 0.9509, 0.6339], ["O", "2i", 0.47, 0.3676, 0.6956]], "relaxed_in": "r²SCAN+U (U = 2.4 eV on Ni)", "starting_structure": "a calculated one from the Alexandria database"}, "ground_state": {"method": "r²SCAN+U", "program": "dft", "energy_above_hull_meV_per_atom": 44, "band_gap_eV": 0.43, "magnetic_order": "antiferromagnetic"}, "notes_on_the_results": {"notes": ["The remaining notes are on the crystal's structure and ground state.", "The crystal's relaxation began in space group R-3 with 12 atoms in the primitive cell, and didn't keep that symmetry.", "The crystal lies 44 meV per atom above another structure of this formula, one from our own calculations in space group P-1 too but with its atoms arranged differently.", "Against the structure on which the magnetic orders were first compared, the lowest one's relaxation shifts atoms by up to 0.64 Å."]}, "run_times": {"this_property": ["HSE06 single point with band energies (48 atoms, 18 k-points, bands at 10 k-points, spin-polarised): 2.1 min on 32 vCPUs (AMD EPYC)."]}}